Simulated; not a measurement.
{"formula": "Ti5MoIr4", "space_group": "P4/mmm", "property": "plasma frequency and Fermi velocity", "method": {"name": "r²SCAN", "program": "The DFT code and BoltzTraP2 26.3.1", "known_error": "In our tests on 28 metals, its plasma frequencies missed the measured ones by 13% in the median and were mostly too high, most of all in the magnets Fe and FeSn, at 1.7 and 2.6 times the measured."}, "notes": ["BoltzTraP2 interpolated the bands from 16254 irreducible k-points. The sums over the Fermi surface are at 300 K, without spin–orbit coupling. The plasma frequency is Drude's, unscreened. All electrons are taken to have one mean free path λ, which isn't calculated. Correlations that make electrons heavier are left out."], "structure": {"cell": {"a": 3.146, "c": 15.199}, "sites": [["Ti", "1a", 0, 0, 0], ["Ti", "2g", 0, 0, 0.1993], ["Ti", "2g", 0, 0, 0.4017], ["Mo", "1d", 0.5, 0.5, 0.5], ["Ir", "2h", 0.5, 0.5, 0.0978], ["Ir", "2h", 0.5, 0.5, 0.2941]], "relaxed_in": "r²SCAN", "starting_structure": "a calculated one from the Alexandria database"}, "values": {"plasma_frequency_eV": 4.28, "rms_fermi_velocity_1e5_m_per_s": 3.54, "resistivity_times_mean_free_path_1e-16_ohm_m2": 10.2, "lowest_plasma_frequency_eV": 2.12, "highest_plasma_frequency_eV": 5.03, "resistivity_times_mean_free_path_along_best_axis_1e-16_ohm_m2": 7.44, "resistivity_times_mean_free_path_along_worst_axis_1e-16_ohm_m2": 40.5}, "ground_state": {"method": "r²SCAN", "program": "dft", "energy_above_hull_meV_per_atom": 98, "magnetic_order": "none"}, "notes_on_the_results": {"notes": ["The plasma frequency is 5.03 eV in the ab plane and 2.12 along c, with a root mean square of 4.28. On their own k-mesh, these sums have 0.84 states per eV and atom at the Fermi level.", "The resistivity times λ is 7.44 × 10⁻¹⁶ Ω m² in the ab plane and 40.5 along c, with a harmonic mean of 10.2."]}, "run_times": {"this_property": ["r²SCAN single point with band energies (10 atoms, 324 k-points, bands at 63 k-points): 31 s on 4 vCPUs (Intel Xeon).", "r²SCAN single point with band energies, 30 runs (10 atoms, 324 k-points): from 8 s (bands at 144 k-points) to 53 s (bands at 1,161 k-points) on 16 vCPUs, summing to 13 min.", "BoltzTraP2, band interpolation and Boltzmann transport, 5 runs (10 atoms): from 3 s (9 bands, 63 irreducible k-points) to 44 s (10 bands, 2,240 irreducible k-points) on 4 vCPUs (AMD EPYC), summing to 65 s.", "BoltzTraP2, band interpolation and Boltzmann transport, 2 runs (10 atoms, 10 bands): 2.7 min (5,865 irreducible k-points) and 28 min (16,254 irreducible k-points) on 32 vCPUs (AMD EPYC).", "Together these used 20 vCPU-hours."]}}